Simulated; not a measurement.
{"formula": "La5ScZn6", "space_group": "Immm", "property": "Bader charges", "method": {"name": "r²SCAN, with Bader's analysis of the density", "program": "our DFT code", "known_error": "In our tests on over 100 crystals, our DFT code's and VASP's mean charges of an element differed by 0.01 e in the median, and by about 0.3 e at most, in perchlorates, where our DFT code's match a calculation with all the electrons."}, "notes": ["Sites are numbered by element in the order of the structure's list, and are given only where an element's atoms differ by 0.05 e or more.", "A Bader charge is not an oxidation state: in a salt it's usually smaller, and in an alloy it also counts how the atoms share the space.", "Our own script averages the atoms' charges, and gives any maximum of the density on a bond between two like atoms of a non-metal or metalloid to those atoms.", "Electrons between the atoms, as in an electride, count as an atom's unless the density has a maximum there."], "structure": {"cell": {"a": 5.164, "b": 7.368, "c": 15.697}, "sites": [["La", "2a", 0, 0, 0], ["La", "4i", 0, 0, 0.3222], ["La", "4j", 0.5, 0, 0.1628], ["Sc", "2d", 0.5, 0, 0.5], ["Zn", "4h", 0, 0.2029, 0.5], ["Zn", "8l", 0, 0.2776, 0.1526]], "relaxed_in": "r²SCAN", "starting_structure": "a calculated one from the Alexandria database"}, "values": {"mean_charges_e": {"La": 1.09, "Sc": 1.43, "Zn": -1.15}, "charges_of_unlike_sites_e": {"Zn1": -1.05, "Zn2": -1.19}, "mean_basin_volumes_Å3": {"La": 25.4, "Sc": 13.6, "Zn": 26.3}}, "ground_state": {"method": "r²SCAN", "program": "our DFT code", "energy_above_hull_meV_per_atom": 27, "magnetic_order": "none"}, "run_times": {"this_property": ["Our DFT code, r²SCAN single point with Bader charges (12 atoms, 320 k-points): 13 s on 16 vCPUs (AMD EPYC)."]}}